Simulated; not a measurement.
{"formula": "CmZnSbO", "space_group": "P4/nmm", "property": "electric field gradients and quadrupole couplings", "method": {"name": "r²SCAN", "program": "dft", "known_error": "In our tests on 74 crystals, none a known magnet or with a U, 83 quadrupole couplings lay typically 10% from the measured ones, but small ones can be far off, and in four salts with nearly degenerate d orbitals Fe's Mössbauer splittings were mostly 1.6 to 3 times too large."}, "notes": ["The gradients are for atoms at rest. Vzz is the tensor's principal value of largest size. A coupling is the size of eQVzz/h, for the isotope's tabulated quadrupole moment Q (Stone, IAEA, INDC(NDS)-0833, 2021).", "Spin–orbit coupling is left out, which can move the gradients at and beside Cm and Sb. In our tests it moved some heavy elements' by next to nothing, and Bi's in Bi₂Se₃ by over half.", "The gradients are those of the magnetic state, whose order, uneven filling of the orbitals or slight distortion can give a site a gradient or an asymmetry that the structure's symmetry forbids. Where it makes a site's atoms differ, the largest is given. An NQR line leaves out the hyperfine field of that order, which would split it.", "The remaining notes are on the crystal's structure and ground state.", "Nearly all the compounds of Cm from which the hull is built are copies of like elements' compounds, so a missing competing phase is likelier than usual.", "The ground state's two gaps alone don't show whether spin–orbit coupling has inverted the bands.", "With spin–orbit coupling a gap in r²SCAN is usually too narrow, unless the bands are inverted, so it needn't be nearer the real one than the gap without.", "r²SCAN can choose the wrong magnetic order, or give one to a crystal that really has none."], "caution": "The crystal's structure or ground state is in some doubt; see the notes after the results.", "values": {"sites": {"Cm": {"Vzz_1e21_V_per_m2": null}, "Zn": {"Vzz_1e21_V_per_m2": -0.93, "asymmetry": 0.0, "isotope": "67Zn", "quadrupole_coupling_size_MHz": 2.74, "highest_NQR_line_MHz": 0.821}, "Sb": {"Vzz_1e21_V_per_m2": 5.8, "asymmetry": 0.0, "Vzz_axis": "along c", "isotope": "121Sb", "quadrupole_coupling_size_MHz": 76.1, "highest_NQR_line_MHz": 22.8}, "O": {"Vzz_1e21_V_per_m2": -0.35, "asymmetry": 0.0, "isotope": "17O", "quadrupole_coupling_size_MHz": 0.218, "highest_NQR_line_MHz": 0.065}}}, "structure": {"origin_choice": 2, "cell": {"a": 4.129, "c": 9.503}, "sites": [["Cm", "2c", 0.25, 0.25, 0.3824], ["Zn", "2a", 0.75, 0.25, 0], ["Sb", "2c", 0.25, 0.25, 0.8161], ["O", "2b", 0.75, 0.25, 0.5]], "relaxed_in": "r²SCAN", "starting_structure": "a guess, made by putting other elements into another crystal's structure, with its cell estimated from like compounds, by learned potentials and a fit to DFT's volumes"}, "ground_state": {"method": "r²SCAN", "program": "dft", "energy_above_hull_meV_per_atom": 0, "magnetic_order": "antiferromagnetic"}, "notes_on_the_results": {"notes": ["In 10²¹ V/m², Vzz comes out as +39.0 (asymmetry 0.00) at Cm. That isn't given as a value, since the f shell may be partly filled, and this calculation can't be relied on for which of its orbitals are filled.", "By Löwdin's projections, Sb's p orbital along the axis of Vzz holds 1.43 electrons, and the two across it 1.46 each on average. These counts move charge from anions to cations, so they compare only between sites with like neighbours, and to about 0.03 electron. In our tests an imbalance of under 0.2 electron followed the gradient poorly.", "The remaining notes are on the crystal's structure and ground state.", "In r²SCAN, a gap as narrow as this crystal's is often half the real one, or less."]}, "run_times": {"this_property": ["r²SCAN single point with electric field gradients (8 atoms, 256 k-points, spin-polarised): 77 s on 4 vCPUs (Intel Xeon).", "r²SCAN single point (8 atoms, 256 k-points, spin-polarised): 86 s on 4 vCPUs (Intel Xeon).", "Together these used 11 vCPU-minutes."]}}